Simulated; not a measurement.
{"formula": "CuGeO3", "space_group": "R-3", "property": "electronic permittivity and Born charges", "method": {"name": "HSE06 perturbation theory, with the ions held, on the structure from r²SCAN, in its magnetic order", "program": "dft", "known_error": "In our tests of HSE06 on 15 magnetic insulators, beside four in which it gave no value or didn't finish, the electronic permittivity was typically 6% from the measured one, and no crystal's mean error was much over 10%, except in two compounds of Eu, whose values were 20 and 51% too high."}, "notes": ["The indices and the reflectance, at normal incidence, hold well below the gap and above the vibrations, and the polarisability is by Clausius and Mossotti's relation. A single permittivity is a mean over directions, and the single index and the reflectance follow from the mean electronic permittivity. The principal indices are listed lowest first, and the birefringence is their spread.", "Tensors have x along a and y in the plane of a and b, and a Born tensor is that of the atom at its site's listed position, with a row for each direction of the field. An element's sites are numbered in the structure's order.", "The structure's stability wasn't tested in HSE06.", "The remaining notes are on the crystal's structure and ground state.", "r²SCAN can choose the wrong magnetic order, or give one to a crystal that really has none."], "caution": "The crystal's structure or ground state is in some doubt; see the notes after the results.", "structure": {"cell": {"a": 14.896, "c": 7.981}, "sites": [["Cu", "18f", 0.0098, 0.4101, 0.4479], ["Ge", "18f", 0.0412, 0.8207, 0.5356], ["O", "18f", 0.0104, 0.7073, 0.4226], ["O", "18f", 0.0469, 0.5474, 0.3734], ["O", "18f", 0.0732, 0.1826, 0.4002]], "relaxed_in": "r²SCAN", "starting_structure": "a calculated one from the Materials Cloud three-dimensional crystals database, as copied in the data set Massive Atomic Diversity"}, "values": {"electronic_permittivity": 2.67, "refractive_index": 1.63, "principal_refractive_indices": [1.622, 1.622, 1.654], "birefringence": 0.032, "reflectance_below_the_gap": 0.058, "electronic_polarisability_Å3_per_formula_unit": 7.26, "electronic_permittivity_tensor": [[2.63, 0, 0], [0, 2.63, 0], [0, 0, 2.74]], "born_charges_e": [{"site": "Cu", "mean": 1.79, "tensor": [[1.15, -0.75, -0.44], [-0.67, 2.05, -0.34], [-0.59, -0.27, 2.16]]}, {"site": "Ge", "mean": 3.32, "tensor": [[3.48, 0.46, -0.05], [0.33, 3.61, -0.17], [0.6, 0.26, 2.86]]}, {"site": "O1", "mean": -1.68, "tensor": [[-1.24, 0.28, -0.25], [0.28, -1.93, -0.23], [-0.27, -0.31, -1.87]]}, {"site": "O2", "mean": -1.69, "tensor": [[-1.15, 0.31, 0.47], [0.32, -1.91, 0.55], [0.56, 0.61, -2.0]]}, {"site": "O3", "mean": -1.74, "tensor": [[-2.92, -0.31, -0.29], [-0.27, -1.14, -0.09], [-0.29, -0.15, -1.15]]}]}, "measured": ["Measured on CuGeO3 (Pmma): electronic permittivity 3 (along y).", "Measured on CuGeO3 (Pmma): electronic permittivity 3.5 (along x)."], "ground_state": {"method": "r²SCAN", "program": "dft", "energy_above_hull_meV_per_atom": 53, "magnetic_order": "antiferromagnetic"}, "notes_on_the_results": {"notes": ["The remaining notes are on the crystal's structure and ground state.", "Another structure of this formula, a measured one (COD 1539510) in space group Pmma, lies 17 meV per atom below the crystal.", "Without a U, the gap in r²SCAN of a compound with moments on an open d shell can be several times too narrow."]}, "run_times": {"this_property": ["HSE06 single point (60 atoms, 2×2×2 k-mesh, spin-polarised): 2.1 min on 16 vCPUs (AMD EPYC).", "HSE06 DFPT permittivity and Born charges with their ground state (60 atoms, 2×2×2 k-mesh, spin-polarised): 9.0 h on 32 vCPUs (AMD EPYC).", "Together these used 290 vCPU-hours."]}}